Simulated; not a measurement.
{"formula": "Rb2Cr2UO10", "space_group": "P-1", "property": "band gap", "method": {"name": "HSE06, without phonons or spin–orbit coupling, but for the values that name the coupling", "program": "dft", "known_error": ""}, "notes": ["Coordinates of k are in the reciprocal axes of the conventional cell."], "caution": "The crystal's structure or ground state is in some doubt; see the notes after the results.", "structure": {"cell": {"a": 7.835, "b": 10.507, "c": 13.804, "alpha": 100.48, "beta": 102.78, "gamma": 94.77}, "sites": [["Rb", "2i", 0.0406, 0.3012, 0.4365], ["Rb", "2i", 0.0694, 0.4704, 0.8264], ["Rb", "2i", 0.3282, 0.0432, 0.6391], ["Rb", "2i", 0.3914, 0.2653, 1.0212], ["Cr", "2i", 0.1386, 0.9082, 0.3437], ["Cr", "2i", 0.0853, 0.8205, 0.8345], ["Cr", "2i", 0.4159, 0.6629, 0.6703], ["Cr", "2i", 0.3773, 0.6065, 0.148], ["U", "2i", 0.1728, 0.8937, 0.0756], ["U", "2i", 0.3938, 0.6469, 0.4358], ["O", "2i", -0.0075, 0.7748, 0.0731], ["O", "2i", 0.0656, 0.2934, 0.2316], ["O", "2i", 0.0057, 0.9329, 0.9131], ["O", "2i", 0.035, 0.197, 0.6966], ["O", "2i", 0.0965, 0.0318, 0.4178], ["O", "2i", 0.1732, 0.5698, 0.4227], ["O", "2i", 0.2043, 0.9542, 0.246], ["O", "2i", 0.2447, 0.5888, 0.6911], ["O", "2i", 0.2176, 0.5148, 0.0647], ["O", "2i", 0.1817, 0.8868, 0.7619], ["O", "2i", 0.2231, 0.7636, 0.9221], ["O", "2i", 0.3045, 0.8427, 0.409], ["O", "2i", 0.3573, 0.7672, 0.5943], ["O", "2i", 0.3516, 0.0093, 0.0741], ["O", "2i", 0.3455, 0.6049, 0.2645], ["O", "2i", 0.3831, 0.7602, 0.1301], ["O", "2i", 0.3857, 0.2761, 0.55], ["O", "2i", 0.4411, 0.4462, 0.8655], ["O", "2i", 0.4451, 0.2698, 0.2274], ["O", "2i", 0.5054, 0.559, 0.5904]], "relaxed_in": "r²SCAN", "starting_structure": "a calculated one from the Materials Project"}, "values": {"band_gap_eV": 4.06, "gap_type": "direct", "valence_top_at": "zone-boundary point k = (0, 0.5, −0.5)", "conduction_bottom_at": "zone-boundary point k = (0, 0.5, −0.5)", "least_direct_gap_eV": 4.06, "band_gap_with_spin_orbit_eV": 3.75}, "ground_state": {"method": "r²SCAN", "program": "dft", "energy_above_hull_meV_per_atom": 0, "band_gap_eV": 2.58, "band_gap_with_spin_orbit_eV": 2.27, "magnetic_order": "none"}, "notes_on_the_results": {"notes": ["The conduction bands are as low at Γ, to within 0.01 eV.", "A uranyl group also absorbs light from about 2.5 eV (Skrodzki et al., 2018, Sci. Rep. 8, 11629), by an excitation within the group, which a band gap leaves out.", "HSE06 with spin–orbit coupling gave no result. By the plan of the DFT code, the quick way to the hybrid's levels with spin–orbit coupling needs more memory than this cell's run had here, and no run with more gave a result. Another build or program may need far less.", "The gap with spin–orbit coupling is HSE06's, less the 0.31 eV that the coupling takes from the gap in r²SCAN on this structure.", "The remaining notes are on the crystal's structure and ground state.", "The crystal's relaxation moved far from the starting structure.", "The ground state's band edges weren't searched for again with spin–orbit coupling, so its gap with that may be too wide."]}, "run_times": {"this_property": ["HSE06 single point with band energies, 2 runs (60 atoms, 6 k-points): 8.2 min (bands at 1 k-point) and 16 min (bands at 6 k-points) on 32 vCPUs (Intel Xeon).", "The DFT code, check of an input that wasn't run, unfinished: 28 s on 32 vCPUs (AMD EPYC).", "r²SCAN+SOC single point with band energies (60 atoms, 12 k-points, with a search for the band edges over many further k-points): 3.8 min on 16 vCPUs (Intel Xeon).", "Together these used 14 vCPU-hours.", "Of these, the runs added for a study of the band edges with spin–orbit coupling (methods run: r²SCAN+SOC) used 60 vCPU-minutes.", "A calculation may also rest on runs that weren't added for it."]}}